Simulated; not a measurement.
{"formula": "CsBa2VCl8", "space_group": "P2/m", "property": "refractive index and optical absorption", "method": {"name": "r²SCAN+U+rVV10 by independent particles, moved to HSE06's gap, without excitons, local fields, phonons or spin–orbit coupling", "program": "dft", "known_error": "We have no test on magnets, and in our tests on 54 other crystals with direct gaps over 1.2 eV, it missed the refractive index measured below the gap by 3% on average."}, "notes": ["In a magnet one shift for all transitions is crude, and those within an ion's own shell, which colour many such crystals, are missing.", "The onsets share the error of HSE06's gap. In our tests on 44 magnetic insulators of 3d metals, HSE06 missed the measured gap, mostly an edge of absorption, by 0.7 eV on average, and was usually too wide.", "Coordinates of k are in the reciprocal axes of the conventional cell.", "The remaining notes are on the crystal's structure and ground state.", "In our tests on five chlorides and bromides, the gap in r²SCAN with a U was up to 1.5 eV too narrow.", "r²SCAN+U+rVV10 can choose the wrong magnetic order, or give one to a crystal that really has none."], "caution": "Some of these results are doubtful; see the notes after them.", "structure": {"cell": {"a": 6.744, "b": 6.605, "c": 8.902, "beta": 111.77}, "sites": [["Cs", "1a", 0, 0, 0], ["Ba", "2n", 0.426, 0.5, 0.7218], ["V", "1g", 0.5, 0, 0.5], ["Cl", "2m", 0.431, 0, 0.7494], ["Cl", "2n", 0.2169, 0.5, 0.9573], ["Cl", "4o", 0.234, 0.2514, 0.3892]], "relaxed_in": "r²SCAN+U+rVV10 (U = 1 eV on V)", "starting_structure": "a calculated one from the Alexandria database"}, "values": {"refractive_index_at_long_wavelengths": 1.73, "electronic_permittivity": 3.0, "refractive_index_at_589_nm": 1.76, "refractive_index_at_589_nm_by_polarisation": {"at 9° from a": 1.75, "nearly perpendicular to the ab plane": 1.77, "along b": 1.77}, "birefringence_at_long_wavelengths": 0.027, "birefringence_at_589_nm": 0.028, "abbe_number": 30, "onset_of_direct_absorption_at_1_per_μm_eV": 2.98, "onset_above_band_gap_eV": 0.09, "onset_of_direct_absorption_at_10_per_μm_eV": 5.56, "direct_absorption_at_589_nm_per_μm": 0, "efficiency_of_an_ideal_solar_cell_0.5_μm_thick_by_direct_absorption_percent": 1.9}, "ground_state": {"method": "r²SCAN+U+rVV10", "program": "dft", "energy_above_hull_meV_per_atom": 64, "magnetic_order": "ferromagnetic", "kind_of_order_is_decided_in_this_method": false}, "notes_on_the_results": {"notes": ["Every transition is moved up by 1.31 eV, which makes the least direct gap 2.89 eV, as in HSE06. That is also its band gap, to within 0.02 eV.", "The transition across r²SCAN+U+rVV10's least direct gap, at the zone-boundary point k = (0, 0, 0.5), is forbidden or nearly so: its Kane energy 2|p|²/m is under 0.01 eV. No transition at that point up to 3.0 eV higher has a mean Kane energy of 1 eV.", "Some polarisation reaches 1 per μm at 2.93 eV, but from 3.10 to 3.72 eV none does, and only at 3.99 eV do they all. The first polarisation lies along b and the last at 8° from a, 90° apart. In between, the strongest absorption falls back to 0.11 per μm, at 3.53 eV.", "Up to 10 eV, the mean ε₂, smoothed by 0.1 eV, has peaks of 0.47 at 4.9 eV, 1.4 at 6.9 eV, 1.8 at 7.7 eV and 3.6 at 9.4 eV.", "Sunlight (AM1.5G) offers 2.5 mA/cm² above the band gap of 2.88 eV, of which a film 500 nm thick on a mirror, with no reflection at its front, absorbs 0.8. With only the radiative loss of a perfect absorber with that gap, a film's efficiency would be 1.9%.", "A weaker band lies below the main absorption, and the onset at 1 per μm may be either's.", "The remaining notes are on the crystal's structure and ground state.", "The magnetic order is undecided, since the lowest states are too close to rank with confidence.", "The gap depends on the order: in r²SCAN+U+rVV10 and on the same k-points, another state, with opposed spins and no net moment, has a gap that is 0.10 eV wider."]}, "run_times": {"this_property": ["HSE06 single point with band energies (12 atoms, 24 k-points, bands at 5 k-points, spin-polarised): 56 s on 16 vCPUs (Intel Xeon).", "r²SCAN+U+rVV10 single point with independent-particle optics (12 atoms, 120 k-points, 60-point k-mesh for the optics, 130 bands, k·p interpolation between the k-points, spin-polarised): 36 s on 16 vCPUs (Intel Xeon).", "r²SCAN+U+rVV10 single point with independent-particle optics (12 atoms, 120 k-points, 1 k-point for the optics, 39 empty bands, spin-polarised): 82 s on 16 vCPUs (Intel Xeon).", "Together these used 46 vCPU-minutes."]}}